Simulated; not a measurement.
{"formula": "NaMgZn2F8", "space_group": "C2/m", "property": "magnetic ground state among collinear orders", "method": {"name": "r²SCAN", "program": "dft", "known_error": "On oxides and halides that come out as metals without a U in our tests, it told rightly whether a magnet has a net moment or is an antiferromagnet in 25 of 44, and gave moments to 32 of 38 that have no magnetic order. Its competing phases and elements may have used any of our builds. Put on one zero, their energies agreed within 0.13 meV per atom in nine of ten, but about one magnetic run in fifty ended in another state."}, "notes": ["The moments are spins alone, and a site's is that within a sphere whose radius is about 0.4 of its atom's shortest bond.", "A label such as F1 counts that element's sites, in the structure's order.", "Without a U, r²SCAN can turn an insulating oxide or halide with moments into a metal.", "r²SCAN can give a metal moments that are too large, or that the real one lacks, and can choose the wrong order."], "caution": "Some of these results are doubtful; see the notes after them.", "structure": {"cell": {"a": 6.812, "b": 6.485, "c": 6.365, "beta": 93.04}, "sites": [["Na", "2a", 0, 0, 0], ["Mg", "2c", 0, 0, 0.5], ["Zn", "4i", 0.4957, 0, 0.7484], ["F", "4i", 0.3013, 0, 0.5086], ["F", "4i", 0.3203, 0, 0.0093], ["F", "8j", 0.0025, 0.2068, 0.7261]], "relaxed_in": "r²SCAN", "starting_structure": "a calculated one from the Alexandria database"}, "values": {"magnetic_order": "ferromagnetic", "kind_of_order_is_decided_in_this_method": false, "net_moment_μB_per_formula_unit": 1.0, "magnetisation_T": 0.083, "site_moments_μB": {"Zn": 0.17, "F1": 0.08, "F2": 0.1, "F3": 0.08}, "spin_polarisation_at_fermi_level_percent": -100, "whole_band_gap_of_the_insulating_spin_eV": 6.57, "list_of_orders": [{"order": "parallel spins", "energy_meV_per_magnetic_atom": 0}, {"order": "spins opposed in all of the Zn–Zn pairs at 3.17 Å, all at 3.20 Å and all at 4.70 Å", "energy_meV_per_magnetic_atom": 2.4}, {"order": "spins opposed in all of the Zn–Zn pairs at 3.17 Å, none at 3.20 Å and all at 4.70 Å", "energy_meV_per_magnetic_atom": 3.6}, {"order": "spins opposed in none of the Zn–Zn pairs at 3.17 Å, all at 3.20 Å and none at 4.70 Å", "energy_meV_per_magnetic_atom": 3.8}]}, "ground_state": {"method": "r²SCAN", "program": "dft", "energy_above_hull_meV_per_atom": 34}, "notes_on_the_results": {"notes": ["By their coarse meshes of k-points, the list's energies can be several meV off.", "The polarisation is averaged over about 0.1 eV, and is negative since it favours the minority spin.", "The magnetic order is undecided, since the lowest states are too close to rank with confidence. One of them has opposed spins and no net moment, and the values are for another.", "This is the lowest state found from 14 collinear starts. The list's distances and energies, per Zn, are from rougher runs with fewer k-points, on the structure relaxed from parallel spins. With the full k-points, and relaxed only where that promised a gain, the best other state lies 2.4 meV per Zn higher. The list leaves out further states, from +5.0 up.", "The ground state's Fermi level lies about 0.2 eV below a gap of about 6.0 eV, with 1 hole between them for every 12 atoms. It is a half-metal, with its gap in the majority spin."]}}